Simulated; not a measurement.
{"formula": "Y2Zr2O7", "space_group": "P2_1", "property": "Bader charges", "method": {"name": "r²SCAN, with Bader's analysis of the density", "program": "our DFT code", "known_error": "In our tests on over 100 crystals, our DFT code's and VASP's mean charges of an element differed by 0.01 e in the median, and by about 0.3 e at most, in perchlorates, where our DFT code's match a calculation with all the electrons."}, "notes": ["Sites are numbered by element in the order of the structure's list, and are given only where an element's atoms differ by 0.05 e or more.", "A Bader charge is not an oxidation state: in a salt it's usually smaller, and in an alloy it also counts how the atoms share the space.", "Our own script averages the atoms' charges, and gives any maximum of the density on a bond between two like atoms of a non-metal or metalloid to those atoms.", "The remaining notes are on the crystal's structure and ground state.", "The gap in r²SCAN is typically 20 to 30% too narrow, by our tests."], "caution": "The crystal's structure or ground state is in some doubt; see the notes after the results.", "structure": {"cell": {"a": 7.796, "b": 5.495, "c": 13.676, "beta": 98.46}, "sites": [["Y", "2a", 0.1366, 0, 0.0598], ["Y", "2a", 0.2391, 0.4514, 0.4284], ["Y", "2a", 0.2865, 0.9176, 0.6333], ["Y", "2a", 0.3617, 0.4366, 0.8971], ["Zr", "2a", 0.0262, 0.4363, 0.619], ["Zr", "2a", 0.0742, 0.9402, 0.8196], ["Zr", "2a", 0.4105, 0.4514, 0.1727], ["Zr", "2a", 0.4674, 0.9383, 0.3727], ["O", "2a", 0.0061, 0.5957, 0.3252], ["O", "2a", 0.0728, 0.7252, 0.5219], ["O", "2a", 0.0778, 0.225, 0.9168], ["O", "2a", 0.1369, 0.641, 0.7295], ["O", "2a", 0.154, 0.7196, 0.9342], ["O", "2a", 0.1698, 0.3092, 0.1741], ["O", "2a", 0.223, 0.0561, 0.3845], ["O", "2a", 0.2718, 0.3111, 0.586], ["O", "2a", 0.323, 0.0773, 0.7978], ["O", "2a", 0.3649, 0.7858, 0.1245], ["O", "2a", 0.416, 0.5885, 0.3269], ["O", "2a", 0.424, 0.2525, 0.0475], ["O", "2a", 0.4423, 0.7196, 0.5245], ["O", "2a", 0.474, 0.6479, 0.735]], "relaxed_in": "r²SCAN", "starting_structure": "a calculated one from the Materials Project"}, "values": {"mean_charges_e": {"Y": 2.25, "Zr": 2.63, "O": -1.4}, "charges_of_unlike_sites_e": {"Y1": 2.26, "Y2": 2.23, "Y3": 2.23, "Y4": 2.3, "O1": -1.41, "O2": -1.43, "O3": -1.42, "O4": -1.36, "O5": -1.39, "O6": -1.38, "O7": -1.38, "O8": -1.41, "O9": -1.42, "O10": -1.37, "O11": -1.4, "O12": -1.41, "O13": -1.42, "O14": -1.35}, "mean_basin_volumes_Å3": {"Y": 12.6, "Zr": 10.2, "O": 14.2}}, "ground_state": {"method": "r²SCAN", "program": "our DFT code", "energy_above_hull_meV_per_atom": 71, "magnetic_order": "none"}, "notes_on_the_results": {"notes": ["The remaining notes are on the crystal's structure and ground state.", "Another structure of this formula, one from the Materials Project in space group Fd-3m, lies 16 meV per atom below the crystal."]}, "run_times": {"this_property": ["Our DFT code, r²SCAN single point with Bader charges (44 atoms, 80 k-points): 42 s on 16 vCPUs (AMD EPYC)."]}}